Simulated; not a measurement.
{"formula": "Pt2SnSe3", "space_group": "P-3m1", "property": "Bader charges", "method": {"name": "r²SCAN, with Bader's analysis of the density", "program": "our DFT code", "known_error": "In our tests on over 100 crystals, our DFT code's and VASP's mean charges of an element differed by 0.01 e in the median, and by about 0.3 e at most, in perchlorates, where our DFT code's match a calculation with all the electrons."}, "notes": ["Sites are numbered by element in the order of the structure's list, and are given only where an element's atoms differ by 0.05 e or more.", "A Bader charge is not an oxidation state: in a salt it's usually smaller, and in an alloy it also counts how the atoms share the space.", "Our own script averages the atoms' charges, and gives any maximum of the density on a bond between two like atoms of a non-metal or metalloid to those atoms.", "Electrons between the atoms, as in an electride, count as an atom's unless the density has a maximum there.", "The values leave out spin–orbit coupling."], "values": {"mean_charges_e": {"Pt": -0.14, "Sn": 0.88, "Se": -0.2}, "charges_of_unlike_sites_e": {"Pt1": 0.1, "Pt2": -0.22}, "mean_basin_volumes_Å3": {"Pt": 20.0, "Sn": 21.8, "Se": 22.6}}, "structure": {"cell": {"a": 7.592, "c": 5.191}, "sites": [["Pt", "1a", 0, 0, 0], ["Pt", "3e", 0.5, 0, 0], ["Sn", "2d", "1/3", "2/3", 0.3341], ["Se", "6i", 0.1725, 0.8275, 0.7579]], "relaxed_in": "r²SCAN", "starting_structure": "a calculated one from the Alexandria database"}, "ground_state": {"method": "r²SCAN", "program": "our DFT code", "energy_above_hull_meV_per_atom": 121, "magnetic_order": "none"}, "run_times": {"this_property": ["Our DFT code, r²SCAN single point with Bader charges (12 atoms, 480 k-points): 26 s on 16 vCPUs (Intel Xeon)."]}}